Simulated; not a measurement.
{"formula": "C9H16B10N2", "space_group": "P-1", "property": "effective masses", "method": {"name": "r²SCAN+rVV10 without spin–orbit coupling or phonons, as the bare bands' conductivity masses, averaged over each edge's carriers at 300 K", "program": "The DFT code and BoltzTraP2 26.3.1"}, "notes": ["A carrier's mass is the harmonic mean over directions.", "The distance to the next band is the least at one k-point, among the states within 0.1 eV of the edge.", "Values are capped at 50 mₑ. A heavier mass is only rough, and the interpolation's noise can make it far too light.", "Coordinates of k are in the reciprocal axes of the conventional cell.", "The remaining notes are on the crystal's structure and ground state.", "In a crystal of molecules, the gap in r²SCAN+rVV10 was typically 35 to 45% narrower than by G₀W₀ in our tests."], "structure": {"cell": {"a": 7.094, "b": 8.97, "c": 10.859, "alpha": 86.23, "beta": 76.58, "gamma": 77.81}, "sites": [["C", "2i", 0.0454, 0.3297, 0.2685], ["C", "2i", 0.0727, 0.6937, 0.916], ["C", "2i", 0.0749, 0.3238, 0.4597], ["C", "2i", 0.0754, 0.336, 0.1369], ["C", "2i", 0.1326, 0.7021, 0.6555], ["C", "2i", 0.2472, 0.728, 0.8396], ["C", "2i", 0.281, 0.7325, 0.7084], ["C", "2i", 0.3755, 0.9684, 0.2482], ["C", "2i", 0.3909, 0.627, 0.3017], ["H", "2i", 0.0122, 0.0053, 0.355], ["H", "2i", 0.0532, 0.6903, 1.0181], ["H", "2i", 0.0502, 0.6742, 0.2583], ["H", "2i", 0.1304, 0.3268, 0.5438], ["H", "2i", 0.2108, 0.3627, 0.0785], ["H", "2i", 0.1853, 0.9435, 0.0833], ["H", "2i", 0.2462, 0.4098, 0.8033], ["H", "2i", 0.2824, 0.0791, 0.7081], ["H", "2i", 0.3597, 0.7513, 0.8842], ["H", "2i", 0.3377, 0.993, 0.4833], ["H", "2i", 0.3691, 0.0894, 0.2305], ["H", "2i", 0.3768, 0.1094, 0.9548], ["H", "2i", 0.4169, 0.7597, 0.6517], ["H", "2i", 0.3904, 0.5068, 0.3203], ["H", "2i", 0.4241, 0.602, 0.0689], ["H", "2i", 0.4263, 0.3508, 0.5324], ["B", "2i", 0.1612, 0.9156, 0.3231], ["B", "2i", 0.1824, 0.7328, 0.2639], ["B", "2i", 0.2376, 0.7518, 0.413], ["B", "2i", 0.2653, 0.8772, 0.1609], ["B", "2i", 0.3576, 0.9073, 0.401], ["B", "2i", 0.3949, 0.319, 0.7735], ["B", "2i", 0.408, 0.6891, 0.1498], ["B", "2i", 0.4159, 0.1367, 0.7131], ["B", "2i", 0.4729, 0.1547, 0.8617], ["B", "2i", 0.4991, 0.7182, 0.3887], ["N", "2i", 0.111, 0.7036, 0.5311], ["N", "2i", 0.1727, 0.3448, 0.3442]], "relaxed_in": "r²SCAN+rVV10", "starting_structure": "a measured one from the Crystallography Open Database"}, "values": {"electron_mass_mₑ": 3.3, "electron_masses_by_direction_mₑ": {"at 13° from c": 1.7, "at 25° from [11−1]": 4.6, "at 7° from [1−10]": 9.4}, "electron_density_of_states_mass_mₑ": 3.0, "effective_density_of_conduction_states_at_300_K_per_cm3": 1.3e+20, "conduction_bottom_at": "zone-boundary point k = (0, 0.5, 0.5)", "distance_to_the_next_conduction_band_eV": 0.13, "hole_mass_mₑ": 7.9, "hole_masses_by_direction_mₑ": {"at 13° from the normal to the ab plane": 3.4, "at 14° from a": 14, "at 5° from the normal to the ac plane": "over 50"}, "hole_density_of_states_mass_mₑ": 7.4, "effective_density_of_valence_states_at_300_K_per_cm3": 5e+20, "valence_top_at": "zone-boundary point k = (0, 0, 0.5)", "distance_to_the_next_valence_band_eV": 0.0}, "ground_state": {"method": "r²SCAN+rVV10", "program": "dft", "energy_above_hull_meV_per_atom": 213, "magnetic_order": "none"}, "notes_on_the_results": {"notes": ["Holes, whose edge lies at the zone-boundary point k = (0, 0, 0.5): 3.37 mₑ at 13° from the normal to the ab plane, 14.0 at 14° from a and 86 at 5° from the normal to the ac plane, with a harmonic mean of 7.90. Their density-of-states mass, with all bands and valleys, is 7.35 mₑ. At the edge's own wavevector, the next band lies 0.06 eV lower. Among the states within 0.1 eV of the edge, that vertical distance falls to zero."], "on_the_method": {"known_error": "We have no test on crystals of molecules or on bands as narrow as its electrons' and holes', whose masses depend strongly on the functional, and whose real carriers often hop as small polarons."}}, "run_times": {"this_property": ["r²SCAN+rVV10 single point with band energies, 5 runs (74 atoms, 18 k-points): from 19 s (bands at 50 k-points) to 2.2 min (bands at 320 k-points) on 16 vCPUs (Intel Xeon), summing to 5.6 min.", "BoltzTraP2, band interpolation and Boltzmann transport (74 atoms, 6 bands, 360 irreducible k-points): 4 s on 4 vCPUs (AMD EPYC).", "Together these used 89 vCPU-minutes."]}}